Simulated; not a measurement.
{"formula": "BiAl(BO3)2", "space_group": "C2", "property": "refractive index and optical absorption", "method": {"name": "r²SCAN with spin–orbit coupling, by independent particles, with the shift that would give HSE06's gap without the coupling, and without excitons, local fields or phonons", "program": "dft", "known_error": "In our tests it missed 15 measured gaps of compounds of Tl, Pb or Bi by 0.4 eV on average, mostly too low, and eight refractive indices were 4% too high."}, "notes": ["Each transition is smeared by 0.1 eV, which limits how well an onset is placed.", "Local fields, which are strong in a molecule or a molecular ion, would lower the index most along its bonds, and can halve the birefringence.", "The remaining notes are on the crystal's structure and ground state.", "With spin–orbit coupling a gap in r²SCAN is usually too narrow, so it needn't be nearer the real one than the gap without."], "values": {"refractive_index_at_long_wavelengths": 1.73, "electronic_permittivity": 3.01, "refractive_index_at_589_nm": 1.76, "refractive_index_at_589_nm_by_polarisation": {"along b": 1.71, "at 49° from c": 1.74, "at 33° from a": 1.84}, "birefringence_at_long_wavelengths": 0.118, "birefringence_at_589_nm": 0.128, "abbe_number": 36, "onset_of_direct_absorption_at_1_per_μm_eV": 5.36, "onset_above_band_gap_eV": 0.17, "onset_of_direct_absorption_at_10_per_μm_eV": 5.46, "direct_absorption_at_589_nm_per_μm": 0, "efficiency_of_an_ideal_solar_cell_0.5_μm_thick_by_direct_absorption_percent": 0.0}, "structure": {"cell": {"a": 7.521, "b": 5.416, "c": 6.883, "beta": 105.89}, "sites": [["Bi", "2a", 0, 0, 0], ["Al", "2b", 0, 0.7325, 0.5], ["B", "4c", 0.2474, 0.5785, 0.2807], ["O", "4c", 0.1011, 0.9245, 0.7102], ["O", "4c", 0.1571, 0.5525, 0.4228], ["O", "4c", 0.2059, 0.7332, 0.1169]], "relaxed_in": "r²SCAN", "starting_structure": "a calculated one, made by putting other elements into a structure from the Materials Project or the Crystallography Open Database and relaxing it with the learned potential PET-OMat"}, "ground_state": {"method": "r²SCAN", "program": "dft", "energy_above_hull_meV_per_atom": 26, "magnetic_order": "none"}, "notes_on_the_results": {"notes": ["Every transition is moved up by 0.91 eV, which without the coupling would make the least direct gap 6.03 eV, as in HSE06. The coupling narrows r²SCAN's least direct gap by 0.67 eV, to 4.45 eV, which the shift makes 5.36 eV. It narrows r²SCAN's band gap by 0.36 eV, and the same change turns the 5.55 eV in HSE06 into 5.19 eV.", "The polarisations' onsets lie close together: their spread, from where one reaches 1 per μm to where all do, is 0.05 eV.", "Up to 12 eV, the mean ε₂, smoothed by 0.1 eV, has peaks of 2.3 at 6.3 eV, 2.9 at 7.6 eV, 3.1 at 9.0 eV and 3.4 at 10.7 eV.", "Without the coupling, by the same functional and shift, absorption would reach 1 per μm at 6.03 eV, which is 0.48 eV above its band gap of 5.55 eV; the spread between polarisations would be 0.18 eV; the index at 589 nm would be 1.74; the Abbe number would be 41.1; a film's efficiency would be 0.0%.", "The remaining notes are on the crystal's structure and ground state.", "Without spin–orbit coupling, a wide gap in r²SCAN of an oxide of Bi is typically within about 10% of the measured edge of absorption."]}, "run_times": {"this_property": ["r²SCAN single point (10 atoms, 75 k-points): 8 s on 4 vCPUs (Intel Xeon Platinum 8488C).", "HSE06 single point with band energies (10 atoms, 48 k-points, bands at 4 k-points): 12 s on 16 vCPUs (AMD EPYC).", "r²SCAN+SOC single point with band energies (10 atoms, 75 k-points, with a search for the band edges over many further k-points): 10 s on 16 vCPUs (AMD EPYC).", "r²SCAN+SOC single point with independent-particle optics (10 atoms, 180 k-points, 4,860-point k-mesh for the optics, 60 empty bands): 26 min on 16 vCPUs (AMD EPYC).", "r²SCAN single point with independent-particle optics (10 atoms, 180 k-points, 4,860-point k-mesh for the optics, 30 empty bands): 3.0 min on 16 vCPUs (AMD EPYC).", "r²SCAN single point with independent-particle optics (10 atoms, 128 k-points, 30 empty bands, k·p interpolation between the k-points): 4.2 min on 4 vCPUs (Intel Xeon 6975P-C).", "Together these used 8.1 vCPU-hours."]}}